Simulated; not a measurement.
{"formula": "CaNiP2O7", "space_group": "P-1", "property": "Bader charges", "method": {"name": "r²SCAN+U (U = 2.4 eV on Ni), with Bader's analysis of the density", "program": "our DFT code", "known_error": "In our tests on over 100 crystals, our DFT code's and VASP's mean charges of an element differed by 0.01 e in the median, and by about 0.3 e at most, in perchlorates, where our DFT code's match a calculation with all the electrons."}, "notes": ["Sites are numbered by element in the order of the structure's list, and are given only where an element's atoms differ by 0.05 e or more.", "A Bader charge is not an oxidation state: in a salt it's usually smaller, and in an alloy it also counts how the atoms share the space.", "Our own script averages the atoms' charges, and gives any maximum of the density on a bond between two like atoms of a non-metal or metalloid to those atoms.", "The remaining notes are on the crystal's structure and ground state.", "In our tests on oxides of divalent Mn or Ni, the gap in r²SCAN with a U was mostly too narrow, by up to 1.8 eV.", "r²SCAN+U can choose the wrong magnetic order, or give one to a crystal that really has none."], "caution": "The crystal's structure or ground state is in some doubt; see the notes after the results.", "values": {"mean_charges_e": {"Ca": 1.67, "Ni": 1.45, "P": 3.87, "O": -1.55}, "charges_of_unlike_sites_e": {"O1": -1.52, "O2": -1.56, "O3": -1.53, "O4": -1.54, "O5": -1.56, "O6": -1.54, "O7": -1.62}, "mean_basin_volumes_Å3": {"Ca": 12.1, "Ni": 9.1, "P": 2.8, "O": 13.9}}, "structure": {"cell": {"a": 6.498, "b": 6.474, "c": 6.453, "alpha": 80.73, "beta": 83.99, "gamma": 68.14}, "sites": [["Ca", "2i", 0.2562, 0.2799, 0.4102], ["Ni", "2i", 0.2179, 0.9071, 0.8596], ["P", "2i", 0.2396, 0.7896, 0.3663], ["P", "2i", 0.3409, 0.3603, 0.8889], ["O", "2i", 0.1259, 0.9612, 0.1814], ["O", "2i", 0.1092, 0.6504, 0.473], ["O", "2i", 0.1884, 0.596, 0.9135], ["O", "2i", 0.25, 0.2212, 0.783], ["O", "2i", 0.3156, 0.8988, 0.5229], ["O", "2i", 0.4522, 0.2296, 0.0914], ["O", "2i", 0.459, 0.6075, 0.2756]], "relaxed_in": "r²SCAN+U (U = 2.4 eV on Ni)", "starting_structure": "a calculated one from the Materials Project"}, "ground_state": {"method": "r²SCAN+U", "program": "our DFT code", "energy_above_hull_meV_per_atom": 6, "magnetic_order": "antiferromagnetic"}, "notes_on_the_results": {"notes": ["The remaining notes are on the crystal's structure and ground state.", "The crystal's relaxation moved far from the starting structure."]}, "run_times": {"this_property": ["Our DFT code, r²SCAN+U single point with Bader charges (44 atoms, 90 k-points, spin-polarised): 2.7 min on 16 vCPUs (AMD EPYC)."]}}